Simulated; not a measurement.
{"formula": "YBO3", "space_group": "Cmcm", "property": "band gap under pressure", "method": {"name": "r²SCAN, from cells of slightly less and more volume with the shape and atoms relaxed, at 0 K", "program": "dft", "known_error": "In our tests of r²SCAN on nine mostly stiff crystals without moments, the gap's dE/d ln V was on average 1.0 eV from the measured one and its dE/dP 7 meV per GPa, though a soft crystal's error per GPa can be many times that."}, "notes": ["The remaining notes are on the crystal's structure and ground state.", "The gap in r²SCAN is typically 20 to 30% too narrow, by our tests."], "structure": {"cell": {"a": 11.34, "b": 6.538, "c": 8.821}, "sites": [["Y", "4a", 0, 0, 0], ["Y", "8e", 0.3296, 0, 0], ["B", "4c", 0, 0.4241, 0.25], ["B", "8g", 0.1204, 0.7862, 0.25], ["O", "4c", 0, 0.8818, 0.25], ["O", "8f", 0, 0.3156, 0.1066], ["O", "8g", 0.1085, 0.5568, 0.25], ["O", "16h", 0.1751, 0.1587, 0.6084]], "relaxed_in": "r²SCAN", "starting_structure": "a calculated one from the Materials Project"}, "values": {"gap_slope_with_pressure_meV_per_GPa": 23.0, "gap_slope_with_log_volume_eV": -3.98, "least_direct_gap_slope_with_log_volume_eV": -4.22, "hydrostatic_bulk_modulus_GPa": 173}, "measured": ["Measured on YBO3 (monoclinic pseudo-vaterite, C2/c): bulk modulus 164 GPa (high-pressure powder XRD)."], "ground_state": {"method": "r²SCAN", "program": "dft", "energy_above_hull_meV_per_atom": 0, "band_gap_eV": 5.88, "magnetic_order": "none"}, "notes_on_the_results": {"notes": ["With 2% less and more volume (steps of 0.02 in ln V), and the shape and atoms relaxed, the pressure changes by +3.61 and −3.32 GPa, which is a bulk modulus of 173 GPa. Each 1% of volume changes a by 0.40%, b by 0.39% and c by 0.20%.", "The r²SCAN gap changes by +76 meV when squeezed and by −84 meV when stretched, so dE/d ln V is −3.98 eV and dE/dP is 23.0 meV per GPa.", "The least direct gap changes by +81 meV when squeezed and by −88 meV when stretched, so its dE/d ln V is −4.22 eV and its dE/dP is 24.4 meV per GPa."]}, "run_times": {"this_property": ["r²SCAN relaxation in a fixed cell, 6 runs (30 atoms, 144 k-points): from 12 s (2 steps) to 22 s (5 steps) on 16 vCPUs, summing to 1.9 min.", "r²SCAN single point with band energies, 3 runs (30 atoms, bands at 40 k-points): from 7 s (32 k-points) to 9 s (36 k-points) on 16 vCPUs (AMD EPYC), summing to 25 s.", "Together these used 37 vCPU-minutes."]}}